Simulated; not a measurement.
{"formula": "ScNiGa", "space_group": "C2/m", "property": "electric field gradients and quadrupole couplings", "method": {"name": "r²SCAN", "program": "our DFT code", "known_error": "In our tests on 74 crystals, 83 quadrupole couplings of various elements lay typically 10% from the measured ones, and within 25% four times in five, though small ones can be far off."}, "notes": ["The gradients are for atoms at rest. Vzz is the tensor's principal value of largest size. A coupling is the size of eQVzz/h, for the isotope's tabulated quadrupole moment Q (Stone, IAEA, INDC(NDS)-0833, 2021).", "The gradient at Ni is less sure than the known error says. In our repeats of gradients over 0.3 × 10²¹ V/m² that passed our other checks, our DFT code's and VASP's sizes differed by over a quarter at 17 of 48 sites of Ni and 12 of 44 of Ir, against 4% of all others."], "caution": "Some of these results are doubtful; see the notes after them.", "values": {"sites": {"Sc": {"Vzz_1e21_V_per_m2": 1.4, "asymmetry": 0.87, "isotope": "45Sc", "quadrupole_coupling_size_MHz": 7.46, "highest_NQR_line_MHz": 1.47}, "Ni": {"Vzz_1e21_V_per_m2": 4.28, "asymmetry": 0.15, "isotope": "61Ni", "quadrupole_coupling_size_MHz": 16.8, "highest_NQR_line_MHz": 8.41}, "Ga": {"Vzz_1e21_V_per_m2": 6.57, "asymmetry": 0.7, "Vzz_axis": "at 82° to its shortest bond (to Ni)", "isotope": "69Ga", "quadrupole_coupling_size_MHz": 27.2, "highest_NQR_line_MHz": 14.7}}}, "structure": {"cell": {"a": 9.3, "b": 4.072, "c": 6.379, "beta": 128.79}, "sites": [["Sc", "4i", 0.0566, 0, 0.3113], ["Ni", "4i", 0.343, 0, 0.3047], ["Ga", "4i", 0.3257, 0, 0.898]], "relaxed_in": "r²SCAN", "starting_structure": "a calculated one from the Materials Project"}, "ground_state": {"method": "r²SCAN", "program": "our DFT code", "energy_above_hull_meV_per_atom": 54, "magnetic_order": "none"}, "notes_on_the_results": {"notes": ["By Löwdin's projections, Ga's p orbital along the axis of Vzz holds 0.80 electrons, and the two across it 0.95 each on average. These counts move charge from anions to cations, so they compare only between sites with like neighbours, and to about 0.03 electron. In our tests an imbalance of under 0.2 electron followed the gradient poorly.", "At Sc and Ni, a coarser mesh of k-points may change the gradient by up to a quarter, or by 0.04 × 10²¹ V/m² where it is small.", "Where the asymmetry is near 1, Vzz's sign and axis say little.", "The remaining notes are on the crystal's structure and ground state.", "The crystal lies 54 meV per atom above another structure of this formula, one built by analogy with a form of LuNiGa, in space group Pnma."]}, "run_times": {"this_property": ["Our DFT code, r²SCAN single point with electric field gradients, 2 runs (6 atoms): 23 s (4,400 k-points) and 25 s (2,160 k-points) on 16 vCPUs.", "Our DFT code, r²SCAN single point (6 atoms, 1,008 k-points): 70 s on 4 vCPUs (Intel Xeon).", "Together these used 17 vCPU-minutes."]}}